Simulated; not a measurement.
{"formula": "Bi2S3", "space_group": "Pnma", "property": "the gap and the moments in a hybrid functional", "method": {"name": "a hybrid functional, starting from the crystal as relaxed in r²SCAN+rVV10", "program": "dft", "settings": {"hybrid": "PBE0"}, "run_in": "PBE0", "as_run": ["The DFT code calculated the crystal as relaxed in r²SCAN+rVV10, with no atom moved, in PBE0, which has 25% exact exchange at every range, with the rest of exchange and correlation from PBE."], "in_general": "Bands and any moments are made self-consistent in the hybrid from the ground state's magnetic order, with atoms held and without spin–orbit coupling. The less a crystal screens, the more exact exchange it needs. In our tests against 125 nonmagnetic solids' measured gaps, HSE06 was mostly nearer where PBE0 gave under 5 eV, which averaged 0.5 too wide. PBE0 was nearer above. Beyond 6.5 eV both fell short. The DFT code gives the levels and the moments, and our own scripts find the band edges among them.", "caveats": ["Spin–orbit coupling, which is left out, may narrow this gap. In our tests on 266 insulators with bismuth, pooled over methods from PBE and r²SCAN to hybrids and G₀W₀, it took 0.45 eV off the gap in the median, and up to 1.7."]}, "notes": ["The DFT code calculated the crystal as relaxed in r²SCAN+rVV10, with no atom moved, in PBE0, which has 25% exact exchange at every range, with the rest of exchange and correlation from PBE."], "structure": {"cell": {"a": 11.361, "b": 3.987, "c": 11.076}, "sites": [["Bi", "4c", 0.0132, 0.25, 0.1742], ["Bi", "4c", 0.3393, 0.25, 0.9672], ["S", "4c", 0.0491, 0.25, 0.6286], ["S", "4c", 0.2141, 0.25, 0.3067], ["S", "4c", 0.3784, 0.25, 0.5573]], "relaxed_in": "r²SCAN+rVV10", "starting_structure": "a measured one from the Crystallography Open Database"}, "values": {"band_gap_by_PBE0_in_eV": 2.59}, "notes_on_the_results": {"notes": ["Band gap (PBE0): 2.59 eV, indirect, from a point near k = (0.33, 0, 0) to a point near k = (0, 0, 0.18). At their nearest, the two edges' k-points lie 0.21 Å⁻¹ apart. The least direct gap is 2.61 eV, at a point near k = (0, 0, 0.18). Spin–orbit coupling, which is left out, may narrow this gap. In our tests on 266 insulators with bismuth, pooled over methods from PBE and r²SCAN to hybrids and G₀W₀, it took 0.45 eV off the gap in the median, and up to 1.7. r²SCAN+rVV10's own gap is 1.60 eV, from a point near k = (0.33, 0, 0) to Γ, and its least direct gap is 1.64 eV. Here k is in the reciprocal axes of the conventional cell."]}, "run_times": {"this_calculation": ["PBE0 single point with band energies (20 atoms, 24 k-points, bands at 8 k-points): 2.8 min on 32 vCPUs (Intel Xeon)."]}}